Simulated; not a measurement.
{"property": "binding of a point defect to a dislocation", "host": "InP", "host_structure": "zinc-blende", "dislocation": "90° Shockley partial", "burgers_vector": "1/6⟨112⟩, 2.41 Å long", "line": "⟨110⟩", "glide_plane": "{111}", "core": "In core", "form": "glide set, with the double-period reconstruction", "defect": "Mn in place of In", "series": ["Substitutes for In, and its vacancy, at the 90° Shockley partial (In core; double period) in InP, by defect", "Mn in place of In at the dislocations of InP, by dislocation"], "definition": "The defect's energy in the perfect crystal less that at its best place found at the core, each over the same cell without it, so that a positive value means attraction. The defect is defined by the atoms added and removed, and may take any shape. The main value has the Fermi level 64% of the way up each method's own gap, which is about as near to the middle as the clean cores stay neutral in HSE06, and on each side the charge that HSE06 makes stable there, among those found. The cores' own bands keep their filling.", "cell": "A periodic cell of 576 atoms, 16.7 Å long along the line, has two straight dislocations of opposite sign, joined by a ribbon of intrinsic stacking fault. Each lies 20 Å from the nearest other, and the cell was strained to cancel its mean stress, except along the line. The two cores are chemically unlike, and can carry opposite charges, which shifts each one's electrostatic potential. One dislocation takes the defect.", "method": "Plane-wave PAW DFT in our DFT code, at 0 K, with no vibrations or spin–orbit coupling. Every run has a cutoff of 330 eV (the middle of its fade, and below the program's default for many elements) and Gaussian smearing of 0.01 eV. r²SCAN relaxed the structures, at its own lattice. The values in HSE06 and a dielectric-dependent r²SCAN hybrid (10.3% exact exchange, which is 1/ε∞ in r²SCAN) are single points on those. Each supercell's energy follows our DFT code's search for lower electronic states, magnetic ones included. The reference is a perfect supercell of 576 atoms with the same length along the line. Forces are under 0.02 eV/Å, at the k-point (¼, ¼, ¼). Charged cells have Kumagai and Oba's correction, with r²SCAN's static permittivity (a mean of 12.7), and the two cells are aligned by the potential at the atoms farthest from the cores. A charge counts only where our own test finds its carriers bound to the defect, and not spread through the cell or along a core. A carrier that only a hybrid's own relaxation would trap is missed.", "search": "At the core the learned potential PET-OMat made 64 relaxations, from unlike sites and from random leaps. At each charge of the main search another learned potential relaxed 44 starts. DFT relaxed 35 structures: the lowest of those and some sites picked for their strain or bonding, and at other charges its own lowest and some with a bond opened, and some for their likeness to the crystal's best. The perfect crystal was searched likewise, with 5 in DFT.", "known_errors": "This kind of calculation missed its small check against measurements. In Si, r²SCAN binds neutral O 44% and neutral B 90% more strongly than measured, and neutral Au 53% more weakly, though measurements average over sites. A weaker check of sites, mostly against images of nitride alloys, passed with 9 of 10: in eight cases in GaN, AlN and diamond (four from one experiment) r²SCAN puts the solute on the observed side of the core, as its size alone would, and in GaN it picks the dislocation that gathers more Al, but not the one that gathers more Mg. Binding energies in other hosts, and the charge levels, are unchecked. In 15 repeats, a cell with 1.8 times the atoms changed r²SCAN's binding by 0.025 eV (3%) on average, and by up to 0.08 eV (20%) for a charged dopant in GaAs. In 5, a longer line changed it by 0.016 eV (1%) on average. In 29 random cases, two searches from different seeds, one twice as wide and neither with exchanges of atoms, gave main values within 0.05 eV in 25. For a vacancy and an interstitial in SiC they differed by 0.6 and 0.7 eV (19 and 66%). In 6 cases the energy at some charge differed by over 0.1 eV, so the other charges and the levels are less sure. On 67 bindings in 14 semiconductors, r²SCAN in VASP differed by 0.024 eV (2%) on average, and at most by 0.18 eV (43%), for Cu in InP. That leaves out five in which VASP ended in another spin state, and those in which it gave no value. In 58 tests of r²SCAN, PBEsol and RPBE on small cells, these settings gave forces within 0.5% of those at 600 eV with the default cores.", "doubts": ["A charged defect's binding here includes the electrostatic potential of a charged line, which depends on the distance to the other core, and in a real crystal on its screening."], "charge": {"at_the_core": 1, "in_the_perfect_crystal": -1}, "binding_energy_eV": {"r²SCAN": 0.3, "HSE06": 0.5, "dielectric-dependent r²SCAN hybrid": 0.28}, "agreement": "All find attraction. They span 0.22 eV, or 61% of their mean size.", "by_charge": {"+3": {"r²SCAN at the core": "3 P at 2.38–2.43 Å, 5.0 μB, but not stable while the clean core is neutral, so the core itself may hold these carriers", "r²SCAN in the perfect crystal": "not calculated"}, "+2": {"r²SCAN at the core": "3 P at 2.39–2.43 Å, 4.0 μB, but not stable while the clean core is neutral, so the core itself may hold these carriers", "r²SCAN in the perfect crystal": "leaves holes in a band"}, "+1": {"r²SCAN at the core": "3 P at 2.38–2.40 Å, 5.0 μB", "r²SCAN in the perfect crystal": "4 P at 2.42 Å, 3.0 μB", "binding_eV": {"r²SCAN": 1.46, "HSE06": 2.16}}, "0": {"r²SCAN at the core": "3 P + 1 In at 2.36–2.92 Å, 4.0 μB", "r²SCAN in the perfect crystal": "4 P at 2.43 Å, 4.0 μB", "binding_eV": {"r²SCAN": 0.62, "HSE06": 0.83}}, "−1": {"r²SCAN at the core": "4 P at 2.48–2.55 Å, 5.0 μB", "r²SCAN in the perfect crystal": "4 P at 2.46 Å, 5.0 μB", "binding_eV": {"r²SCAN": -0.08, "HSE06": -0.05}}, "−2": {"r²SCAN at the core": "leaves electrons in a band", "r²SCAN in the perfect crystal": "leaves electrons in a band"}}, "charge_levels": {"about": "Transitions between the charges that count, in eV above the perfect crystal's valence edge, so with no shallow, hydrogen-like ones. HSE06 has only the charges that r²SCAN makes stable in or near its gap, at the core or in the crystal. The core's are given only within the window in which the clean core stays neutral, as judged by the clean array's bands and by opening a bond to trap two carriers.", "r²SCAN": {"crystal's_gap": 1.03, "in_the_perfect_crystal": {"0/−1": 0.17}, "window": [0.54, 1.03], "at_the_core": {"+1/0": 0.84, "0/−1": 0.87}, "binding_eV_with_the_Fermi_level_at_the_window's_ends": [0.54, -0.08]}, "HSE06": {"crystal's_gap": 1.36, "in_the_perfect_crystal": {"0/−1": 0.11}, "window": [0.82, 1.35], "at_the_core": {"+1/−1": 1.14}, "binding_eV_with_the_Fermi_level_at_the_window's_ends": [0.6, -0.05]}}, "by_place": {"about": "r²SCAN's binding at each unlike place that it relaxed, with the charge 0 there and in the perfect crystal. It leaves out 4 where the defect didn't hold that charge or the other dislocation changed, which may be lower.", "columns": ["x from the core's middle (Å)", "y", "the clean site's volume (% over the crystal's)", "nearest atoms", "binding (eV)"], "rows": [[-0.7, 1.0, 4.5, "3 P + 1 In at 2.36–2.92 Å", 0.62], [3.1, 1.1, 8.8, "3 P + 1 In at 2.37–2.89 Å", 0.57], [-3.5, 0.9, -2.7, "4 P at 2.40–2.45 Å", 0.51], [-0.4, -2.5, 6.3, "4 P at 2.49–2.54 Å", 0.49], [2.9, 0.8, -2.9, "4 P at 2.41–2.45 Å", 0.48], [-1.4, 4.3, -4.2, "4 P at 2.43–2.44 Å", 0.36]]}, "structures_in_r²SCAN": {"about": "Of the main states. Atoms are given in Å from the guest, with z along the line, and at the core y normal to {111}. The crystal's nearest neighbours are 2.56 Å apart. A Löwdin charge depends on its basis, and suits only a comparison of the two places.", "clean_core": {"period_ang": 8.35, "in_8.35_ang_of_line": {"rings_of_3_4_5_or_7_atoms": {"5": 4, "7": 8}, "atoms_without_their_four_usual_neighbours": {"In bonded to 1 In and 3 P": 4}}, "shortest_and_longest_bonds_ang": {"In–P": [2.5, 2.69], "In–In": [2.79, 2.79]}, "least_and_greatest_bond_angle_deg": [94, 139]}, "at_the_core": {"ang_from_the_core's_middle": 3.9, "side": "the extra half-plane's (compressed)", "clean_site's_Voronoi_volume_percent_over_the_crystal's": 7.6, "clean_site's_neighbours": {"In": 1, "P": 3}, "electron's_potential_energy_at_the_clean_site_over_the_far_atoms'_eV": 0.68, "nearest_atoms": "3 P at 2.38–2.40 Å", "ang_off_its_site": 0.49, "host_atoms_that_moved_over_0.3_bonds": 0, "Lowdin_charge_e": 1.08, "moment_added_to_the_cell_muB": 5.0, "guest's_Hirshfeld_moment_muB": 4.45, "charge_correction_eV": 0.06, "atoms": ["Mn 0.00 0.00 0.00", "P -0.73 -1.05 -2.01", "P 0.00 2.39 -0.01", "P -0.70 -1.03 2.05", "In -3.16 -0.22 2.08", "In -3.18 -0.22 -2.09", "In 3.39 0.01 1.94", "In 2.35 3.27 -0.07", "In -1.14 3.26 2.08", "In -1.15 3.24 -2.11", "In -0.31 -3.58 -2.05", "In -0.29 -3.57 2.09", "In 0.22 -0.23 -4.19", "P 4.11 -0.98 -0.24", "In 0.24 -0.17 4.23", "P 1.10 -4.30 0.02", "P -4.35 -1.08 0.01"]}, "in_the_perfect_crystal": {"nearest_atoms": "4 P at 2.46 Å", "ang_off_its_site": 0.0, "host_atoms_that_moved_over_0.3_bonds": 0, "Lowdin_charge_e": 1.09, "moment_added_to_the_cell_muB": 5.0, "guest's_Hirshfeld_moment_muB": 4.35, "charge_correction_eV": 0.05, "atoms": ["Mn 0.00 0.00 0.00", "P 1.16 -0.82 -2.01", "P 1.16 -0.82 2.01", "P -2.32 -0.82 0.00", "P 0.00 2.46 0.00", "In -2.41 -3.35 0.00", "In -3.59 -0.02 -2.05", "In -1.18 3.39 -2.05", "In 1.20 -3.35 -2.09", "In 2.36 3.39 0.00", "In 3.56 -0.02 -2.09", "In 1.20 -3.35 2.09", "In -3.59 -0.02 2.05", "In -1.18 3.39 2.05", "In 3.56 -0.02 2.09", "In 0.02 -0.02 -4.13", "In 0.02 -0.02 4.13"]}}, "run_times": ["r²SCAN relaxation of the host alone in the dipole's cell, with a search for lower electronic states, in our DFT code (576 atoms): 53 s on one H100.", "a search of a defect's sites and shapes, with the learned potential PET-OMat, 2 runs (576 atoms): 125 to 179 s each on 16 vCPUs (AMD EPYC, Intel Xeon).", "r²SCAN relaxation of the defect in the dipole's cell, with a search for lower electronic states, in our DFT code, 35 runs (576 atoms): 92 to 200 s each on one H100.", "relaxations with a learned potential, and not DFT, 11 runs (576 atoms): 2 to 10 s each on one shared H100.", "r²SCAN relaxation of the host after the guest has left, in the dipole's cell, with a search for lower electronic states, in our DFT code, 2 runs (576 atoms): 64 to 66 s each on one H100.", "HSE06 single point of the defect in the dipole's cell, with a search for lower electronic states, in our DFT code, 4 runs (576 atoms): 228 to 359 s each on one H100.", "HSE06 single point of the host alone in the dipole's cell, with a search for lower electronic states, in our DFT code (576 atoms): 114 s on one H100.", "r²SCAN relaxation of carriers that the clean core traps, in the dipole's cell, with a search for lower electronic states, in our DFT code (576 atoms): 54 s on one H100.", "HSE06 single point of carriers that the clean core traps, in the dipole's cell, with a search for lower electronic states, in our DFT code (576 atoms): 113 s on one H200.", "r²SCAN relaxation of carriers that the clean core traps, in the dipole's cell, with a search for lower electronic states, in our DFT code (576 atoms): 85 s on one H200.", "dielectric-dependent r²SCAN hybrid single point of the defect in the dipole's cell, with a search for lower electronic states, in our DFT code (576 atoms): 248 s on one H100.", "dielectric-dependent r²SCAN hybrid single point of the host alone in the dipole's cell, with a search for lower electronic states, in our DFT code (576 atoms): 139 s on one H200.", "r²SCAN relaxation of the host alone in the perfect supercell, with a search for lower electronic states, in our DFT code (576 atoms): 46 s on one H100.", "r²SCAN relaxation of the defect in the perfect supercell, with a search for lower electronic states, in our DFT code, 5 runs (576 atoms): 91 to 128 s each on one H100.", "HSE06 single point of the defect in the perfect supercell, with a search for lower electronic states, in our DFT code, 3 runs (576 atoms): 279 to 407 s each on one H100.", "HSE06 single point of the host alone in the perfect supercell, with a search for lower electronic states, in our DFT code (576 atoms): 111 s on one H200.", "dielectric-dependent r²SCAN hybrid single point of the defect in the perfect supercell, with a search for lower electronic states, in our DFT code (576 atoms): 277 s on one H100.", "dielectric-dependent r²SCAN hybrid single point of the host alone in the perfect supercell, with a search for lower electronic states, in our DFT code (576 atoms): 148 s on one H200."]}